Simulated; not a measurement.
{"formula": "ZrCuSi", "space_group": "P4/nmm", "property": "Bader charges", "method": {"name": "r²SCAN, with Bader's analysis of the density", "program": "our DFT code", "known_error": "In our tests on over 100 crystals, our DFT code's and VASP's mean charges of an element differed by 0.01 e in the median, and by about 0.3 e at most, in perchlorates, where our DFT code's match a calculation with all the electrons."}, "notes": ["A Bader charge is not an oxidation state: in a salt it's usually smaller, and in an alloy it also counts how the atoms share the space.", "Our own script averages the atoms' charges, and gives any maximum of the density on a bond between two like atoms of a non-metal or metalloid to those atoms.", "Electrons between the atoms, as in an electride, count as an atom's unless the density has a maximum there."], "values": {"mean_charges_e": {"Zr": 1.4, "Cu": -0.3, "Si": -1.1}, "mean_basin_volumes_Å3": {"Zr": 15.1, "Cu": 12.7, "Si": 18.9}}, "structure": {"origin_choice": 2, "cell": {"a": 3.756, "c": 6.624}, "sites": [["Zr", "2c", 0.25, 0.25, 0.3468], ["Cu", "2a", 0.75, 0.25, 0], ["Si", "2c", 0.25, 0.25, 0.7679]], "relaxed_in": "r²SCAN", "starting_structure": "a calculated one from the Alexandria database"}, "ground_state": {"method": "r²SCAN", "program": "our DFT code", "energy_above_hull_meV_per_atom": 0, "magnetic_order": "none"}, "run_times": {"this_property": ["Our DFT code, r²SCAN single point with Bader charges (6 atoms, 968 k-points): 16 s on 4 vCPUs (AMD EPYC)."]}}